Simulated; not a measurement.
{"formula": "AgBiMo4O14", "space_group": "I4", "property": "Seebeck coefficient against doping and temperature", "of": {"carriers": "holes"}, "method": {"name": "Boltzmann equation at a constant relaxation time, on HSE06's bands with spin–orbit coupling, as our own script fitted them to its levels and r²SCAN's", "program": "The DFT code and BoltzTraP2 26.3.1", "known_error": "In our only tests with gaps over 1 eV in r²SCAN, on three oxides and TiCoSb, whose gaps reach 2.2 eV, it fell short of all 14 measured coefficients, typically by a third."}, "notes": ["BoltzTraP2 interpolated the bands from 99 k-points that symmetry leaves distinct, and misses further points near the edges by about 1 meV.", "Each mass is that of one parabolic band with as many holes and the same conductivity or Seebeck coefficient.", "The values without an axis are for grains of all orientations side by side.", "While one sign of carrier conducts, the coefficient depends on how the relaxation time changes with energy, and not on its length. The second set of values has scattering in proportion to the density of states, which in doped crystals missed measurements by more, nearly always falling short, and sometimes had the wrong sign.", "The highest power factor is sought among the dopings of 10¹⁷ to 10²¹ per cm³ that give the coefficient the carriers' own sign, and leave the Fermi level within 0.5 eV of the gap.", "Doping only moves the Fermi level in the static crystal's bands, which is crude at 10²¹ per cm³. Phonon drag and polarons are left out, and whether the crystal can be so doped or so heated isn't calculated.", "The remaining notes are on the crystal's structure and ground state.", "r²SCAN puts Cu's and Ag's filled d levels too high, so such a compound's gap is typically 0.8 to 1.5 eV too narrow, and can close.", "With spin–orbit coupling a gap in r²SCAN is usually too narrow, so it needn't be nearer the real one than the gap without."], "caution": "Some of these results are doubtful; see the notes after them.", "values": {"net_doping_per_cm3": [1e+18, 1e+19, 1e+20, 1e+21], "seebeck_coefficient_microvolt_per_K": {"300 K": [755, 556, 357, 146], "600 K": [760, 562, 362, 152], "900 K": [788, 590, 391, 190]}, "seebeck_coefficient_with_scattering_by_density_of_states_microvolt_per_K": {"300 K": [765, 567, 367, 157], "600 K": [774, 577, 378, 172], "900 K": [858, 660, 463, 276]}, "seebeck_coefficient_by_axis_microvolt_per_K": {"a": {"300 K": [743, 544, 344, 132], "600 K": [755, 557, 358, 149], "900 K": [796, 598, 400, 203]}, "c": {"300 K": [772, 573, 373, 162], "600 K": [766, 567, 368, 156], "900 K": [777, 579, 380, 174]}}, "conductivity_over_relaxation_time_1e18_per_ohm_m_s": {"300 K": [0.00035, 0.0035, 0.035, 0.3], "600 K": [0.0002, 0.002, 0.019, 0.17], "900 K": [0.00014, 0.0014, 0.014, 0.12]}, "conductivity_over_relaxation_time_by_axis_1e18_per_ohm_m_s": {"a": {"300 K": [0.00031, 0.0031, 0.03, 0.25], "600 K": [0.00016, 0.0016, 0.016, 0.13], "900 K": [0.00011, 0.0011, 0.011, 0.099]}, "c": {"300 K": [0.00045, 0.0045, 0.044, 0.41], "600 K": [0.00027, 0.0027, 0.027, 0.24], "900 K": [0.00019, 0.0019, 0.019, 0.17]}}, "fermi_level_below_the_valence_band_top_eV": {"300 K": [-0.21, -0.15, -0.09, -0.02], "600 K": [-0.43, -0.31, -0.19, -0.06], "900 K": [-0.66, -0.48, -0.3, -0.11]}, "conductivity_mass_in_electron_masses": {"300 K": [80, 80, 81, 92], "600 K": [140, 140, 150, 170], "900 K": [200, 200, 200, 230]}, "seebeck_mass_in_electron_masses": {"300 K": [7.6, 7.6, 7.4, 5.8], "600 K": [3.9, 3.9, 3.9, 3.1], "900 K": [3.2, 3.3, 3.2, 2.9]}, "highest_power_factor_over_relaxation_time_1e10_W_per_m_K2_s": {"300 K": 0.75, "600 K": 0.44, "900 K": 0.44}, "doping_at_that_power_factor_per_cm3": {"300 K": 5e+20, "600 K": 6e+20, "900 K": 9e+20}, "seebeck_coefficient_at_that_power_factor_microvolt_per_K": {"300 K": 205, "600 K": 204, "900 K": 200}, "gap_of_these_bands_eV": 3.64}, "structure": {"cell": {"a": 8.939, "c": 8.26}, "sites": [["Ag", "2a", 0, 0, 0.0025], ["Bi", "2a", 0, 0, 0.4089], ["Mo", "8c", 0.1226, 0.3333, 0.7178], ["O", "4b", 0, 0.5, 0.1828], ["O", "8c", 0.0656, 0.2449, 0.8917], ["O", "8c", 0.1039, 0.2095, 0.5556], ["O", "8c", 0.1097, 0.8091, 0.2365]], "relaxed_in": "r²SCAN", "starting_structure": "a calculated one from the Open Quantum Materials Database"}, "ground_state": {"method": "r²SCAN", "program": "dft", "energy_above_hull_meV_per_atom": 45, "magnetic_order": "none"}, "notes_on_the_results": {"notes": ["The holes are so heavy that they may hop rather than move in bands, which the calculation assumes.", "The bands are r²SCAN's, corrected by a fit to HSE06's own levels at 35 k-points. Near the edges the fit misses a point that is left out of it by about 3 meV, on average.", "The bands have a gap of 3.64 eV, against a gap of 2.49 eV in r²SCAN with spin–orbit coupling.", "Within 0.3 eV of their top, the valence bands have maxima at the zone-boundary point k = (0.5, 0, 0.5) (one valley) and at Γ (one valley, 0.26 eV lower). Here k is in the reciprocal axes of the conventional cell. Valleys with a barrier of under 15 meV between them count as one."]}, "run_times": {"this_property": ["r²SCAN+SOC single point with band energies, 5 runs (20 atoms, 3×3×3 k-mesh): from 10 s (bands at 5 k-points) to 32 s (bands at 53 k-points) on 16 vCPUs (AMD EPYC), summing to 99 s.", "Gaussian-process model of a hybrid's correction to the bands, 3 runs: 1 to 2 s each on 4 vCPUs (AMD EPYC), summing to 4 s.", "HSE06+SOC single point with band energies, 4 runs (20 atoms, 16 k-points, light settings): from 2.0 min to 4.9 min (both of those: bands at 9 k-points) on 32 vCPUs (Intel Xeon), summing to 13 min.", "BoltzTraP2, band interpolation and Boltzmann transport (20 atoms, 22 bands, 99 irreducible k-points): 5 s on 4 vCPUs (AMD EPYC).", "BoltzTraP2, band interpolation and search for valleys (20 atoms, 22 bands, 99 irreducible k-points): 2 s on 4 vCPUs (AMD EPYC).", "Together these used 7.6 vCPU-hours."]}}